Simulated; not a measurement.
{"formula": "Tl3VS4", "space_group": "I-43m", "property": "the gap in a hybrid made for molecules, with unscreened exchange at long range", "method": {"name": "a long-range corrected hybrid, starting from the crystal as relaxed in r²SCAN+rVV10", "program": "dft", "settings": {"hybrid": "CAM-B3LYP"}, "run_in": "CAM-B3LYP", "as_run": ["The DFT code calculated the crystal as relaxed in r²SCAN+rVV10, with no atom moved, in CAM-B3LYP, which has 19% exact exchange at short range and 65% at long range, with parameters fitted to molecules."], "in_general": "CAM-B3LYP (Yanai et al., 2004) and LC-ωPBE (Vydrov and Scuseria, 2006) lack a crystal's screening. Spin–orbit coupling and zero-point motion are left out. Allowing for those, in our tests CAM-B3LYP's gaps were 1 to 3 eV too wide in semiconductors and main-group oxides, and LC-ωPBE's 4 to 5, reaching 5 and 7 with partly filled d shells. CAM-B3LYP was within about 1 eV in alkali halides and alkaline-earth fluorides. The DFT code gives the levels and the moments. Our own scripts find the band edges, taking levels between the k-mesh's points from a like hybrid of shorter range.", "caveats": ["Spin–orbit coupling, which is left out, may narrow this gap. In our tests on 202 insulators with thallium, pooled over methods from PBE and r²SCAN to hybrids and G₀W₀, it took 0.15 eV off the gap in the median, and up to 1.0."]}, "notes": ["The DFT code calculated the crystal as relaxed in r²SCAN+rVV10, with no atom moved, in CAM-B3LYP, which has 19% exact exchange at short range and 65% at long range, with parameters fitted to molecules."], "values": {"band_gap_by_CAM-B3LYP_in_eV": 5.44}, "structure": {"cell": {"a": 7.503}, "sites": [["Tl", "6b", 0, 0.5, 0.5], ["V", "2a", 0, 0, 0], ["S", "8c", 0.1657, 0.1657, 0.1657]], "relaxed_in": "r²SCAN+rVV10", "starting_structure": "a measured one from the Crystallography Open Database"}, "notes_on_the_results": {"notes": ["Band gap (CAM-B3LYP): 5.44 eV, direct, at N. Spin–orbit coupling, which is left out, may narrow this gap. In our tests on 202 insulators with thallium, pooled over methods from PBE and r²SCAN to hybrids and G₀W₀, it took 0.15 eV off the gap in the median, and up to 1.0. r²SCAN+rVV10's own gap is 2.11 eV, and direct."]}, "run_times": {"this_calculation": ["CAM-B3LYP single point (8 atoms, 4×4×4 k-mesh): 16 s on 16 vCPUs (AMD EPYC)."]}}